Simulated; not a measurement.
{"subject": "A step of wet etching: the Si–Si bond of SiH(NH₂)₂–SiH₃, attacked in water by F⁻, with 3 further water molecules", "context": "The cluster is a free molecule that stands for one site of silicon-rich nitride, with no lattice to hold it. The etchant is met in ammonium fluoride and buffered HF. Clusters and etchants are crossed systematically, so this needn't be a workable etch, and one step's rate isn't a film's etch rate.", "cluster_smiles": "N[SiH:1](N)[SiH3:2]", "etchant_smiles": "[F-:3]", "numbered_atoms": "1 is the centre, 2 leaves it, and 3 or an atom like it attacks. Protons on N, O, S and halogens are free to move, so the names are of the starting forms.", "total_charge": -1, "method": {"search": "A learned potential (OrbMol-v2), with a correction for the solvent that we fitted to DFT, searched at random for the complexes, intermediates and saddles, with protons passing directly or by way of the other molecules. It kept only paths on which the named etchant breaks the named bond, though a water may bind the centre too, and which leave the cluster's other bonds whole. So an attack by another of the molecules, on another bond or on a capping group may be faster. Most of that search ran on a quicker network that we taught to copy the potential, which then refined the lowest. All structures are closed shells, so no path by way of radicals, or of the solid's own electrons and holes, was searched.", "structures_and_vibrations": "B3LYP-D4 in PySCF, in a C-PCM continuum of water with SMD's radii (but at least 2 Å for metals), then converged the lowest candidates, followed each saddle downhill to both its ends by relaxations in short steps, and gave the vibrations, by differences of its forces. Its basis is def2-SVP on H to F, and def2-TZVP on heavier atoms without the main groups' f functions, with diffuse functions on N, chalcogens and halogens. Every structure, vibration and energy here is from DFT or beyond. ", "energies": "Final energies are single points by PySCF, in the def2-TZVPD basis with density fitting, in SMD's continuum of water at 25 °C, with SMD18's radii for Br and I and at least 2 Å for each metal. Elements past Kr have def2's scalar-relativistic core potentials, and there is no other relativity, no spin–orbit coupling and no counterpoise correction. The second continuum is C-PCM, with 1.2 times the van der Waals radii (1.32 Å for H, and at least 2.4 Å for metals) and no surface tensions. The values in a vacuum are on the same structures. There most ions with two or more negative charges don't bind their last electrons, which only the basis holds in. CCSD(T) is a composite estimate of its basis limit in a vacuum, with ωB97M-V's solvation energy added: Hartree–Fock in quadruple zeta, MP2's correlation extrapolated from triple and quadruple zeta (both by PySCF), and Psi4's DLPNO-CCSD(T) less its local MP2 in triple zeta, with its normal cut-offs, but for a tight one on pairs and looser ones on triples. The bases are jun-cc-pV(n+d)Z for H, B to F and Al to Cl, cc-pwCVnZ for the d block, and aug-cc-pwCVnZ less its highest diffuse shell for the heavier p block, with core potentials from Cu on. The d block's outer cores and the heavier p block's d shells are correlated, and other cores are frozen. On 14 small reactions of ours, the local approximation was 0.014 eV (0.6% of their mean size) from canonical CCSD(T) on average, and at most 0.04 eV (3%), and bound every complex a little too weakly.", "charges_and_bond_orders": "Charges, Wiberg's bond orders (both in intrinsic atomic orbitals) and frontier levels are ωB97M-V's in SMD. Atoms are numbered by their lines in that point's own structure, and angles are in degrees.", "free_energies": "A free energy adds to each method's energy the zero-point and thermal terms of a rigid rotor and harmonic oscillator, with Grimme's free-rotor entropy for soft modes, at 1 mol/L. Each state is the lowest arrangement that was found for it, with no symmetry number or entropy of conformers, so values are for one bond. Changes of conformer and of hydrogen bonds, the moves of protons away from an intermediate's centre or within the reactants' and products' complexes, and a metal's uptake of water are all taken to be fast.", "barriers_and_rates": "The barrier is the largest rise in free energy along the path, from the separate reactants, their complex, or any intermediate that is reached before that rise's top. B3LYP-D4, with estimated thermal terms, judges which minima off the path are so reached. But where such a minimum seemed deep enough to raise the barrier, and its way in lay within about 30 kJ/mol of that top, ωB97M-V at 25 °C settles it for all methods. Every method's barrier is along the path that is lowest by ωB97M-V, which needn't be its own lowest. Rates are Eyring's, with no tunnelling or recrossing. The continuum is that of pure water at 25 °C at every temperature, which is a rough stand-in for a hot or concentrated bath, and its own entropy is counted in the energy. Bringing molecules together costs a gas's entropy here, so a barrier from the separate reactants probably grows too fast with temperature, by roughly 15 kJ/mol in 100 K, and these rates give no reliable activation energy."}, "known_errors": "These calculations missed their check against measurements, in every method. On 31 measured rates of molecules in water, ωB97M-V's barriers are 13 kJ/mol (17%) off on average, which is over a hundredfold in rate. It orders 49 of 53 clearly different pairs of molecules' rates rightly, but its differences are about as far off as the measured ones are large. Against 19 etch rates of Si, Ge and their compounds, each taken as one site's barrier, it's 27 kJ/mol (30%) off, and orders only 16 of 21 clear pairs rightly, so it doesn't predict selectivities. Its 22 activation energies are 30 kJ/mol (51%) too low on average. No molecule tested an oxidation, fluoride's attack on Si, or any bond of Si or Ge but Si–O, and nothing tested HfO₂, ZrO₂, a low-k film or any III–V compound but AlN. For Si–Si and Si–H bonds, ωB97M-V's barriers are 4 kJ/mol (5%) off on average against five etch rates of silicon, in baths with no oxidant. In our own tests, three new searches in place of the one, with an earlier and less thorough way of following them up, moved 102 barriers by 4 kJ/mol (6%) on average, 13 of them by over 10, and by at most 26. Converging and vibrating the structures again in a triple-zeta basis on every atom moved 21 smaller cases' barriers by 1.2 kJ/mol (1.4%) on average, and by at most 4. The forces leave out the grid's response. Adding it, on a finer grid, moved 34 structures' free energies by 0.3 kJ/mol on average (0.4% of a typical barrier), and by at most 3.", "separate_reactants": {"about": "The zero of every level is the cluster alone at 1 mol/L, and the etchant together with its waters at 1 mol/L, each in the continuum.", "cluster": {"centre": "Si2", "centre's_charge": 1.08, "centre's_neighbours": [{"atoms": "Si2–Si4", "group": "SiH₃, which leaves", "length_ang": 2.348, "bond_order": 0.96, "charge": 0.33}, {"atoms": "Si2–N1", "group": "NH₂", "length_ang": 1.729, "bond_order": 0.84, "charge": -1.05, "hydrogen_bonds_accepted": 0, "angle_from_the_leaving_atom": 107}, {"atoms": "Si2–N3", "group": "NH₂", "length_ang": 1.73, "bond_order": 0.84, "charge": -1.05, "hydrogen_bonds_accepted": 0, "angle_from_the_leaving_atom": 107}, {"atoms": "Si2–H7", "group": "H", "length_ang": 1.485, "bond_order": 0.91, "charge": -0.18, "angle_from_the_leaving_atom": 113}], "highest_filled_eV": -9.4, "lowest_empty_eV": 1.116}, "etchant_with_its_waters": {"molecules": "F⁻ + 3 H₂O", "highest_filled_eV": -11.043, "imaginary_modes_counted_as_real_per_cm": ["44i"]}}, "mechanism": "associative: the centre takes a new group, and the bond breaks afterwards", "lowest_path_found": [{"point": "the reactants' complex", "molecules": "Si₂H₈N₂ + F⁻ + 3 H₂O", "free_energy_at_25_C_kJ_per_mol": {"ωB97M-V": 38.0, "PBE0-D3(BJ)": 32.3, "r²SCAN-D4": 29.4, "LC-ωPBE-D3(BJ)": 40.4, "CCSD(T)": 39.9, "ωB97M-V in C-PCM": 40.9}, "energy_without_thermal_terms_by_ωB97M-V_kJ_per_mol": -34.8, "centre": "Si2", "centre's_charge": 1.11, "centre's_neighbours": [{"atoms": "Si2–Si4", "group": "SiH₃, which leaves", "length_ang": 2.354, "bond_order": 0.94, "charge": 0.32}, {"atoms": "Si2–N1", "group": "NH₂", "length_ang": 1.739, "bond_order": 0.81, "charge": -1.01, "hydrogen_bonds_accepted": 1, "angle_from_the_leaving_atom": 106}, {"atoms": "Si2–N3", "group": "NH₂", "length_ang": 1.731, "bond_order": 0.83, "charge": -1.02, "hydrogen_bonds_accepted": 1, "angle_from_the_leaving_atom": 115}, {"atoms": "Si2–H11", "group": "H", "length_ang": 1.492, "bond_order": 0.88, "charge": -0.19, "angle_from_the_leaving_atom": 110}]}, {"point": "saddle 1", "what": "Between the two ends of its descents, Si2–F5 forms.", "unstable_mode_per_cm": "103i", "that_mode_mostly_changes": ["Si2–F5"], "free_energy_at_25_C_kJ_per_mol": {"ωB97M-V": 41.7, "PBE0-D3(BJ)": 46.5, "r²SCAN-D4": 36.7, "LC-ωPBE-D3(BJ)": 49.9, "CCSD(T)": 48.2, "ωB97M-V in C-PCM": 42.5}, "energy_without_thermal_terms_by_ωB97M-V_kJ_per_mol": -29.8, "centre": "Si2", "centre's_charge": 1.11, "centre's_neighbours": [{"atoms": "Si2–Si4", "group": "SiH₃, which leaves", "length_ang": 2.343, "bond_order": 0.92, "charge": 0.32}, {"atoms": "Si2–N1", "group": "NH₂", "length_ang": 1.763, "bond_order": 0.75, "charge": -0.99, "hydrogen_bonds_accepted": 1, "angle_from_the_leaving_atom": 116}, {"atoms": "Si2–N3", "group": "NH₂", "length_ang": 1.727, "bond_order": 0.84, "charge": -1.03, "hydrogen_bonds_accepted": 0, "angle_from_the_leaving_atom": 116}, {"atoms": "Si2–F5", "group": "F", "length_ang": 2.223, "bond_order": 0.17, "charge": -0.67, "hydrogen_bonds_accepted": 2, "angle_from_the_leaving_atom": 77}, {"atoms": "Si2–H11", "group": "H", "length_ang": 1.516, "bond_order": 0.84, "charge": -0.25, "angle_from_the_leaving_atom": 104}]}, {"point": "intermediate 1", "what": "an adduct", "molecules": "Si₂H₈N₂F⁻ + 3 H₂O", "free_energy_at_25_C_kJ_per_mol": {"ωB97M-V": 34.3, "PBE0-D3(BJ)": 32.7, "r²SCAN-D4": 24.2, "LC-ωPBE-D3(BJ)": 43.7, "CCSD(T)": 37.1, "ωB97M-V in C-PCM": 30.5}, "energy_without_thermal_terms_by_ωB97M-V_kJ_per_mol": -46.9, "centre": "Si2", "centre's_charge": 1.19, "centre's_neighbours": [{"atoms": "Si2–Si4", "group": "SiH₃, which leaves", "length_ang": 2.364, "bond_order": 0.88, "charge": 0.27}, {"atoms": "Si2–N1", "group": "NH₂", "length_ang": 1.775, "bond_order": 0.74, "charge": -0.98, "hydrogen_bonds_accepted": 1, "angle_from_the_leaving_atom": 119}, {"atoms": "Si2–N3", "group": "NH₂", "length_ang": 1.77, "bond_order": 0.75, "charge": -0.99, "hydrogen_bonds_accepted": 1, "angle_from_the_leaving_atom": 119}, {"atoms": "Si2–F5", "group": "F", "length_ang": 1.827, "bond_order": 0.35, "charge": -0.66, "hydrogen_bonds_accepted": 1, "angle_from_the_leaving_atom": 91}, {"atoms": "Si2–H11", "group": "H", "length_ang": 1.557, "bond_order": 0.75, "charge": -0.32, "angle_from_the_leaving_atom": 91}]}, {"point": "saddle 2", "what": "Between the two ends of its descents, Si2–Si4 breaks.", "unstable_mode_per_cm": "94i", "that_mode_mostly_changes": ["Si2–Si4"], "free_energy_at_25_C_kJ_per_mol": {"ωB97M-V": 53.5, "PBE0-D3(BJ)": 55.8, "r²SCAN-D4": 50.7, "LC-ωPBE-D3(BJ)": 76.1, "CCSD(T)": 61.5, "ωB97M-V in C-PCM": 51.5}, "energy_without_thermal_terms_by_ωB97M-V_kJ_per_mol": -18.8, "centre": "Si2", "centre's_charge": 1.56, "centre's_neighbours": [{"atoms": "Si2–Si4", "group": "SiH₃, which leaves", "length_ang": 3.144, "bond_order": 0.24, "charge": -0.25}, {"atoms": "Si2–N1", "group": "NH₂", "length_ang": 1.736, "bond_order": 0.77, "charge": -1.01, "hydrogen_bonds_accepted": 1, "angle_from_the_leaving_atom": 89}, {"atoms": "Si2–N3", "group": "NH₂", "length_ang": 1.73, "bond_order": 0.78, "charge": -1.02, "hydrogen_bonds_accepted": 1, "angle_from_the_leaving_atom": 87}, {"atoms": "Si2–F5", "group": "F", "length_ang": 1.658, "bond_order": 0.56, "charge": -0.62, "hydrogen_bonds_accepted": 0, "angle_from_the_leaving_atom": 167}, {"atoms": "Si2–H11", "group": "H", "length_ang": 1.478, "bond_order": 0.82, "charge": -0.21, "angle_from_the_leaving_atom": 67}]}, {"point": "intermediate 2", "what": "an intermediate with the bond broken and a new group on the centre", "molecules": "SiH₅N₂F + SiH₃⁻ + 3 H₂O", "free_energy_at_25_C_kJ_per_mol": {"ωB97M-V": 33.9, "PBE0-D3(BJ)": 39.3, "r²SCAN-D4": 33.8, "LC-ωPBE-D3(BJ)": 58.9, "CCSD(T)": 41.0, "ωB97M-V in C-PCM": 29.7}, "energy_without_thermal_terms_by_ωB97M-V_kJ_per_mol": -27.0, "centre": "Si2", "centre's_charge": 1.64, "centre's_neighbours": [{"atoms": "Si2–Si4", "group": "SiH₃, which leaves", "length_ang": 5.005, "bond_order": 0, "charge": -0.32}, {"atoms": "Si2–N1", "group": "NH₂", "length_ang": 1.705, "bond_order": 0.85, "charge": -1.03, "hydrogen_bonds_accepted": 1, "angle_from_the_leaving_atom": 76}, {"atoms": "Si2–N3", "group": "NH₂", "length_ang": 1.705, "bond_order": 0.82, "charge": -1.04, "hydrogen_bonds_accepted": 1, "angle_from_the_leaving_atom": 35}, {"atoms": "Si2–F5", "group": "F", "length_ang": 1.634, "bond_order": 0.6, "charge": -0.6, "hydrogen_bonds_accepted": 0, "angle_from_the_leaving_atom": 131}, {"atoms": "Si2–H11", "group": "H", "length_ang": 1.473, "bond_order": 0.85, "charge": -0.21, "angle_from_the_leaving_atom": 119}], "imaginary_modes_counted_as_real_per_cm": ["13i"]}, {"point": "saddle 3", "what": "Between the two ends of its descents, H17 moves from O6 to Si4.", "unstable_mode_per_cm": "1334i", "that_mode_mostly_changes": ["O6–H17", "Si4–H17"], "free_energy_at_25_C_kJ_per_mol": {"ωB97M-V": 56.8, "PBE0-D3(BJ)": 58.8, "r²SCAN-D4": 42.9, "LC-ωPBE-D3(BJ)": 76.8, "CCSD(T)": 66.5, "ωB97M-V in C-PCM": 51.4}, "energy_without_thermal_terms_by_ωB97M-V_kJ_per_mol": 8.5, "centre": "Si2", "centre's_charge": 1.63, "centre's_neighbours": [{"atoms": "Si2–Si4", "group": "SiH₃, which leaves", "length_ang": 4.641, "bond_order": 0, "charge": 0.04}, {"atoms": "Si2–N1", "group": "NH₂", "length_ang": 1.717, "bond_order": 0.8, "charge": -1.03, "hydrogen_bonds_accepted": 1, "angle_from_the_leaving_atom": 117}, {"atoms": "Si2–N3", "group": "NH₂", "length_ang": 1.683, "bond_order": 0.92, "charge": -1.06, "hydrogen_bonds_accepted": 0, "angle_from_the_leaving_atom": 70}, {"atoms": "Si2–F5", "group": "F", "length_ang": 1.637, "bond_order": 0.58, "charge": -0.6, "hydrogen_bonds_accepted": 0, "angle_from_the_leaving_atom": 46}, {"atoms": "Si2–H11", "group": "H", "length_ang": 1.478, "bond_order": 0.85, "charge": -0.22, "angle_from_the_leaving_atom": 121}], "other_changing_bonds": [{"atoms": "Si4–H17", "length_ang": 1.805, "bond_order": 0.61}, {"atoms": "O6–H17", "length_ang": 1.289, "bond_order": 0.35}]}, {"point": "the products' complex", "molecules": "SiH₆N₂OF⁻ + SiH₄ + 2 H₂O", "free_energy_at_25_C_kJ_per_mol": {"ωB97M-V": -81.8, "PBE0-D3(BJ)": -58.7, "r²SCAN-D4": -81.8, "LC-ωPBE-D3(BJ)": -64.7, "CCSD(T)": -74.9, "ωB97M-V in C-PCM": -76.6}, "energy_without_thermal_terms_by_ωB97M-V_kJ_per_mol": -144.2, "centre": "Si2", "centre's_charge": 1.57, "centre's_neighbours": [{"atoms": "Si2–Si4", "group": "SiH₄, which leaves", "length_ang": 4.424, "bond_order": 0, "charge": 0.57}, {"atoms": "Si2–N1", "group": "NH₂", "length_ang": 1.74, "bond_order": 0.77, "charge": -1.06, "hydrogen_bonds_accepted": 0}, {"atoms": "Si2–N3", "group": "NH₃", "length_ang": 2.149, "bond_order": 0.32, "charge": -0.77, "hydrogen_bonds_accepted": 0}, {"atoms": "Si2–F5", "group": "F", "length_ang": 1.739, "bond_order": 0.46, "charge": -0.68, "hydrogen_bonds_accepted": 0}, {"atoms": "Si2–O8", "group": "O", "length_ang": 1.614, "bond_order": 0.89, "charge": -1.08, "hydrogen_bonds_accepted": 2}, {"atoms": "Si2–H11", "group": "H", "length_ang": 1.493, "bond_order": 0.79, "charge": -0.28}]}], "barrier": {"at_25_C_kJ_per_mol": {"ωB97M-V": 56.8, "PBE0-D3(BJ)": 58.8, "r²SCAN-D4": 50.7, "LC-ωPBE-D3(BJ)": 76.8, "CCSD(T)": 66.5, "ωB97M-V in C-PCM": 51.5}, "range_over_the_methods_kJ_per_mol": 26.1, "that_range_as_percent_of_ωB97M-V's_barrier": 46, "by_ωB97M-V_it_runs": "from the separate reactants to saddle 3", "its_parts_by_ωB97M-V_kJ_per_mol": {"energy_in_a_vacuum": -44.2, "the_continuum": 52.7, "zero_point_energy": -6.8, "thermal_enthalpy": -2.3, "minus_T_times_entropy": 57.4}, "the_same_rise_by_the_structures'_B3LYP-D4_kJ_per_mol": 68.0}, "rates": [{"celsius": 25, "barrier_by_ωB97M-V_kJ_per_mol": 56.8, "log10_of_the_rate_per_second_with_1_mol_per_L_of_etchant": {"ωB97M-V": 2.8, "PBE0-D3(BJ)": 2.5, "r²SCAN-D4": 3.9, "LC-ωPBE-D3(BJ)": -0.7, "CCSD(T)": 1.1, "ωB97M-V in C-PCM": 3.8}, "log10_of_the_dilute_rate_constant_from_the_separate_reactants_by_ωB97M-V_L_per_mol_s": 2.8}, {"celsius": 80, "barrier_by_ωB97M-V_kJ_per_mol": 67.4, "log10_of_the_rate_per_second_with_1_mol_per_L_of_etchant": {"ωB97M-V": 2.9, "PBE0-D3(BJ)": 2.6, "r²SCAN-D4": 3.7, "LC-ωPBE-D3(BJ)": -0.1, "CCSD(T)": 1.5, "ωB97M-V in C-PCM": 3.6}}], "ways_into_side_wells": [{"from": "the reactants' complex", "to": "an adduct", "point": "saddle 4", "what": "Between the two ends of its descents, Si2–O8 forms, H19 moves from O8 to O7 and H20 moves from O7 to F5.", "unstable_mode_per_cm": "644i", "that_mode_mostly_changes": ["O8–H19", "O7–H19", "F5–H20", "O7–H20"], "free_energy_at_25_C_kJ_per_mol": {"ωB97M-V": 88.0, "PBE0-D3(BJ)": 78.5, "r²SCAN-D4": 68.9, "LC-ωPBE-D3(BJ)": 89.5, "CCSD(T)": 96.7, "ωB97M-V in C-PCM": 81.8}, "energy_without_thermal_terms_by_ωB97M-V_kJ_per_mol": 25.2, "centre": "Si2", "centre's_charge": 1.15, "centre's_neighbours": [{"atoms": "Si2–Si4", "group": "SiH₃, which leaves", "length_ang": 2.372, "bond_order": 0.87, "charge": 0.24}, {"atoms": "Si2–N1", "group": "NH₂", "length_ang": 1.769, "bond_order": 0.73, "charge": -1.0, "hydrogen_bonds_accepted": 1, "angle_from_the_leaving_atom": 118}, {"atoms": "Si2–N3", "group": "NH₂", "length_ang": 1.743, "bond_order": 0.8, "charge": -1.03, "hydrogen_bonds_accepted": 0, "angle_from_the_leaving_atom": 120}, {"atoms": "Si2–O8", "group": "OH", "length_ang": 1.925, "bond_order": 0.38, "charge": -0.84, "hydrogen_bonds_accepted": 1, "angle_from_the_leaving_atom": 92}, {"atoms": "Si2–H11", "group": "H", "length_ang": 1.561, "bond_order": 0.75, "charge": -0.31, "angle_from_the_leaving_atom": 90}], "other_changing_bonds": [{"atoms": "F5–H20", "length_ang": 1.186, "bond_order": 0.37}, {"atoms": "O7–H19", "length_ang": 1.133, "bond_order": 0.5}, {"atoms": "O7–H20", "length_ang": 1.164, "bond_order": 0.47}, {"atoms": "O8–H19", "length_ang": 1.304, "bond_order": 0.34}]}, {"from": "an adduct", "to": "an adduct", "point": "saddle 5", "what": "Between the two ends of its descents, H19 moves from O7 to N1 and H20 moves from F5 to O7.", "unstable_mode_per_cm": "590i", "that_mode_mostly_changes": ["N1–H19", "O7–H20", "O7–H19", "F5–H20"], "free_energy_at_25_C_kJ_per_mol": {"ωB97M-V": 79.8, "PBE0-D3(BJ)": 70.0, "r²SCAN-D4": 61.9, "LC-ωPBE-D3(BJ)": 83.5, "CCSD(T)": 89.1, "ωB97M-V in C-PCM": 74.4}, "energy_without_thermal_terms_by_ωB97M-V_kJ_per_mol": 20.8, "centre": "Si2", "centre's_charge": 1.25, "centre's_neighbours": [{"atoms": "Si2–Si4", "group": "SiH₃, which leaves", "length_ang": 2.514, "bond_order": 0.73, "charge": 0.1}, {"atoms": "Si2–N1", "group": "NH₂", "length_ang": 1.817, "bond_order": 0.63, "charge": -0.94, "hydrogen_bonds_accepted": 1, "angle_from_the_leaving_atom": 90}, {"atoms": "Si2–N3", "group": "NH₂", "length_ang": 1.734, "bond_order": 0.82, "charge": -1.03, "hydrogen_bonds_accepted": 0, "angle_from_the_leaving_atom": 91}, {"atoms": "Si2–O8", "group": "OH", "length_ang": 1.8, "bond_order": 0.49, "charge": -0.93, "hydrogen_bonds_accepted": 1, "angle_from_the_leaving_atom": 178}, {"atoms": "Si2–H11", "group": "H", "length_ang": 1.509, "bond_order": 0.8, "charge": -0.25, "angle_from_the_leaving_atom": 87}], "other_changing_bonds": [{"atoms": "N1–H19", "length_ang": 1.434, "bond_order": 0.32}, {"atoms": "F5–H20", "length_ang": 1.135, "bond_order": 0.41}, {"atoms": "O7–H19", "length_ang": 1.117, "bond_order": 0.53}, {"atoms": "O7–H20", "length_ang": 1.214, "bond_order": 0.42}]}, {"from": "an adduct", "to": "an adduct", "point": "saddle 6", "what": "Between the two ends of its descents, H9 moves from O6 to N1 and H22 moves from O8 to O6.", "unstable_mode_per_cm": "1062i", "that_mode_mostly_changes": ["O6–H9", "N1–H9"], "free_energy_at_25_C_kJ_per_mol": {"ωB97M-V": 63.8, "PBE0-D3(BJ)": 52.5, "r²SCAN-D4": 44.4, "LC-ωPBE-D3(BJ)": 58.7, "CCSD(T)": 69.5, "ωB97M-V in C-PCM": 66.6}, "energy_without_thermal_terms_by_ωB97M-V_kJ_per_mol": -7.0, "centre": "Si2", "centre's_charge": 1.15, "centre's_neighbours": [{"atoms": "Si2–Si4", "group": "SiH₃, which leaves", "length_ang": 2.362, "bond_order": 0.91, "charge": 0.28}, {"atoms": "Si2–N1", "group": "NH₃", "length_ang": 1.932, "bond_order": 0.53, "charge": -0.88, "hydrogen_bonds_accepted": 0, "angle_from_the_leaving_atom": 93}, {"atoms": "Si2–N3", "group": "NH₃", "length_ang": 2.023, "bond_order": 0.42, "charge": -0.79, "hydrogen_bonds_accepted": 0, "angle_from_the_leaving_atom": 91}, {"atoms": "Si2–O8", "group": "OH", "length_ang": 1.68, "bond_order": 0.73, "charge": -0.95, "hydrogen_bonds_accepted": 0, "angle_from_the_leaving_atom": 120}, {"atoms": "Si2–H11", "group": "H", "length_ang": 1.489, "bond_order": 0.85, "charge": -0.22, "angle_from_the_leaving_atom": 119}], "other_changing_bonds": [{"atoms": "N1–H9", "length_ang": 1.26, "bond_order": 0.47}, {"atoms": "O6–H9", "length_ang": 1.255, "bond_order": 0.4}, {"atoms": "O6–H22", "length_ang": 1.754, "bond_order": 0.12}]}, {"from": "an adduct", "to": "an adduct", "point": "saddle 7", "what": "Between the two ends of its descents, Si2–F5 forms.", "unstable_mode_per_cm": "112i", "that_mode_mostly_changes": ["Si2–F5"], "free_energy_at_25_C_kJ_per_mol": {"ωB97M-V": 72.5, "PBE0-D3(BJ)": 77.1, "r²SCAN-D4": 63.6, "LC-ωPBE-D3(BJ)": 77.0, "CCSD(T)": 85.1, "ωB97M-V in C-PCM": 79.9}, "energy_without_thermal_terms_by_ωB97M-V_kJ_per_mol": -3.0, "centre": "Si2", "centre's_charge": 1.19, "centre's_neighbours": [{"atoms": "Si2–Si4", "group": "SiH₃, which leaves", "length_ang": 2.353, "bond_order": 0.86, "charge": 0.27}, {"atoms": "Si2–N1", "group": "NH₃", "length_ang": 2.048, "bond_order": 0.39, "charge": -0.76, "hydrogen_bonds_accepted": 0, "angle_from_the_leaving_atom": 91}, {"atoms": "Si2–N3", "group": "NH₃", "length_ang": 2.071, "bond_order": 0.38, "charge": -0.76, "hydrogen_bonds_accepted": 0, "angle_from_the_leaving_atom": 90}, {"atoms": "Si2–F5", "group": "F", "length_ang": 2.369, "bond_order": 0.15, "charge": -0.83, "hydrogen_bonds_accepted": 0, "angle_from_the_leaving_atom": 68}, {"atoms": "Si2–O8", "group": "O", "length_ang": 1.637, "bond_order": 0.82, "charge": -1.11, "hydrogen_bonds_accepted": 2, "angle_from_the_leaving_atom": 109}, {"atoms": "Si2–H11", "group": "H", "length_ang": 1.491, "bond_order": 0.81, "charge": -0.25, "angle_from_the_leaving_atom": 142}]}, {"from": "an adduct", "to": "an intermediate with the bond broken and a new group on the centre", "point": "saddle 8", "what": "Between the two ends of its descents, Si2–Si4 breaks.", "unstable_mode_per_cm": "139i", "that_mode_mostly_changes": ["Si2–Si4"], "free_energy_at_25_C_kJ_per_mol": {"ωB97M-V": 50.4, "PBE0-D3(BJ)": 55.1, "r²SCAN-D4": 41.8, "LC-ωPBE-D3(BJ)": 69.8, "CCSD(T)": 61.6, "ωB97M-V in C-PCM": 53.1}, "energy_without_thermal_terms_by_ωB97M-V_kJ_per_mol": -26.5, "centre": "Si2", "centre's_charge": 1.49, "centre's_neighbours": [{"atoms": "Si2–Si4", "group": "SiH₃, which leaves", "length_ang": 2.989, "bond_order": 0.34, "charge": -0.21}, {"atoms": "Si2–N1", "group": "NH₃", "length_ang": 2.002, "bond_order": 0.42, "charge": -0.75, "hydrogen_bonds_accepted": 0, "angle_from_the_leaving_atom": 89}, {"atoms": "Si2–N3", "group": "NH₃", "length_ang": 2.002, "bond_order": 0.41, "charge": -0.75, "hydrogen_bonds_accepted": 0, "angle_from_the_leaving_atom": 90}, {"atoms": "Si2–F5", "group": "F", "length_ang": 1.699, "bond_order": 0.49, "charge": -0.65, "hydrogen_bonds_accepted": 0, "angle_from_the_leaving_atom": 178}, {"atoms": "Si2–O8", "group": "O", "length_ang": 1.621, "bond_order": 0.84, "charge": -1.08, "hydrogen_bonds_accepted": 2, "angle_from_the_leaving_atom": 80}, {"atoms": "Si2–H11", "group": "H", "length_ang": 1.488, "bond_order": 0.8, "charge": -0.26, "angle_from_the_leaving_atom": 82}]}, {"from": "an intermediate with the bond broken and a new group on the centre", "to": "an intermediate with the bond broken and a new group on the centre", "point": "saddle 9", "what": "Between the two ends of its descents, Si2–O8 forms, H18 moves from O8 to O6 and H19 moves from O6 to O7.", "unstable_mode_per_cm": "139i", "that_mode_mostly_changes": ["Si2–O8"], "free_energy_at_25_C_kJ_per_mol": {"ωB97M-V": 55.4, "PBE0-D3(BJ)": 61.7, "r²SCAN-D4": 43.4, "LC-ωPBE-D3(BJ)": 77.9, "CCSD(T)": 68.3, "ωB97M-V in C-PCM": 58.0}, "energy_without_thermal_terms_by_ωB97M-V_kJ_per_mol": -21.8, "centre": "Si2", "centre's_charge": 1.62, "centre's_neighbours": [{"atoms": "Si2–Si4", "group": "SiH₃, which leaves", "length_ang": 4.725, "bond_order": 0, "charge": -0.33}, {"atoms": "Si2–N1", "group": "NH₃", "length_ang": 1.964, "bond_order": 0.45, "charge": -0.76, "hydrogen_bonds_accepted": 0, "angle_from_the_leaving_atom": 47}, {"atoms": "Si2–N3", "group": "NH₃", "length_ang": 1.977, "bond_order": 0.43, "charge": -0.76, "hydrogen_bonds_accepted": 0, "angle_from_the_leaving_atom": 127}, {"atoms": "Si2–F5", "group": "F", "length_ang": 1.655, "bond_order": 0.55, "charge": -0.62, "hydrogen_bonds_accepted": 0, "angle_from_the_leaving_atom": 131}, {"atoms": "Si2–O7", "group": "OH", "length_ang": 1.64, "bond_order": 0.78, "charge": -1.0, "hydrogen_bonds_accepted": 0, "angle_from_the_leaving_atom": 104}, {"atoms": "Si2–O8", "group": "OH₂", "length_ang": 2.573, "bond_order": 0.14, "charge": -0.82, "hydrogen_bonds_accepted": 0, "angle_from_the_leaving_atom": 46}, {"atoms": "Si2–H11", "group": "H", "length_ang": 1.477, "bond_order": 0.81, "charge": -0.25, "angle_from_the_leaving_atom": 57}], "other_changing_bonds": [{"atoms": "O6–H19", "length_ang": 1.453, "bond_order": 0.25}, {"atoms": "O7–H19", "length_ang": 1.056, "bond_order": 0.6}], "other_imaginary_modes_counted_as_real_per_cm": ["64i", "14i"]}], "net_reaction": {"about": "That bond's reaction with the neutral reagent, between separate molecules in the continuum with no explicit water, each at 1 mol/L but for water, which is pure. Against eight measured equilibria, ωB97M-V's net reactions are 28 kJ/mol (109%) too favourable for the four in which HF replaces a borate's OH, and 6 (47%) off on average for the rest. Against the NBS tables (Wagman et al., J. Phys. Chem. Ref. Data 11, Suppl. 2, 1982), ωB97M-V in SMD hydrates a lone HF 14 kJ/mol (43%) too weakly, and a water 4 kJ/mol (16%) too strongly, which by itself makes the side with HF too high.", "smiles": "F + N[SiH](N)[SiH3] >> N[SiH](N)F + [SiH4]", "free_energy_at_25_C_kJ_per_mol": {"ωB97M-V": -168.8, "PBE0-D3(BJ)": -146.0, "r²SCAN-D4": -164.9, "LC-ωPBE-D3(BJ)": -153.9, "CCSD(T)": -163.2, "ωB97M-V in C-PCM": -169.6}, "energy_without_thermal_terms_by_ωB97M-V_kJ_per_mol": -163.7}, "other_saddles_or_held_points": {"about": "These are the structures' own B3LYP-D4 energies, with no thermal terms, above the reactants' complex. None is on the paths above.", "list": [{"between": ["an adduct", "an adduct"], "is_a_saddle": true, "energy_kJ_per_mol": 22.2, "changing_bonds_ang": ["N–H 1.33", "O–H 1.19"]}, {"between": ["an adduct", "an adduct"], "is_a_saddle": true, "energy_kJ_per_mol": 32.0, "changing_bonds_ang": ["O–H 1.21", "O–H 1.21"]}, {"between": ["an intermediate with the bond broken and a new group on the centre", "a side reaction's product"], "is_a_saddle": true, "energy_kJ_per_mol": 36.7, "changing_bonds_ang": ["N–H 1.40", "Si–N 2.15", "Si–H 1.82"]}, {"between": ["an adduct", "an adduct"], "is_a_saddle": true, "energy_kJ_per_mol": 41.7, "changing_bonds_ang": ["Si–F 2.15"]}, {"between": ["the products' complex", "an intermediate with the bond broken and a new group on the centre"], "is_a_saddle": true, "energy_kJ_per_mol": 46.8, "changing_bonds_ang": ["Si–H 1.91", "O–H 1.18"]}, {"between": ["intermediate 2", "an intermediate with the bond broken and a new group on the centre"], "is_a_saddle": true, "energy_kJ_per_mol": 48.9, "changing_bonds_ang": ["Si–O 2.99"]}, {"between": ["the products' complex", "an intermediate with the bond broken and a new group on the centre"], "is_a_saddle": true, "energy_kJ_per_mol": 53.1, "changing_bonds_ang": ["Si–H 1.98", "O–H 1.13"]}, {"between": ["an intermediate with the bond broken and a new group on the centre", "an intermediate with the bond broken and a new group on the centre"], "is_a_saddle": true, "energy_kJ_per_mol": 53.6, "changing_bonds_ang": ["O–H 2.56"]}, {"between": ["an intermediate with the bond broken and a new group on the centre", "an intermediate with the bond broken and a new group on the centre"], "is_a_saddle": true, "energy_kJ_per_mol": 57.8, "changing_bonds_ang": ["Si–O 2.48", "O–H 1.51", "O–H 1.04"]}]}, "starts_in_the_search": 8383, "series": ["Si–SiH₃, with H or NH₂ on the centre, in which what changes is the number of NH₂ groups on the centre", "SiH(NH₂)₂–SiH₃ with each etchant"], "structures_ang": {"the separate cluster": ["N 1.444 -0.838 0.785", "Si 0.416 -0.198 -0.449", "N -0.822 -1.169 -1.168", "Si -0.657 1.674 0.477", "H 2.154 -1.530 0.542", "H 1.065 -1.039 1.710", "H 1.329 0.157 -1.566", "H -0.563 -1.934 -1.792", "H -1.645 -1.427 -0.624", "H -1.557 1.269 1.593", "H 0.324 2.650 1.025", "H -1.489 2.384 -0.533"], "the reactants' complex": ["N -0.082 -0.403 -1.913", "Si 0.261 -1.582 -0.682", "N -0.664 -1.164 0.720", "Si 2.593 -1.527 -0.366", "F -1.436 2.690 0.831", "O 0.386 2.322 -1.040", "O 0.071 1.313 2.415", "O -2.893 0.609 0.126", "H 0.514 -0.415 -2.742", "H -1.056 -0.321 -2.211", "H -0.172 -2.969 -1.021", "H -0.965 -1.942 1.308", "H -0.332 -0.397 1.318", "H 3.342 -1.742 -1.636", "H 3.016 -0.215 0.195", "H 3.009 -2.588 0.592", "H -0.306 2.485 -0.347", "H 0.240 1.386 -1.315", "H -0.535 1.873 1.848", "H -0.370 1.254 3.275", "H -2.394 1.431 0.376", "H -2.227 -0.101 0.269"], "saddle 1": ["N 0.811 -0.192 1.223", "Si -0.841 -0.639 0.795", "N -2.015 0.583 0.465", "Si -1.088 -2.630 -0.416", "F -0.141 -0.094 -1.243", "O 2.198 -0.915 -2.076", "O 1.005 2.571 1.458", "O 0.527 2.474 -1.349", "H 1.521 -0.323 0.503", "H 1.144 -0.600 2.097", "H -1.318 -1.008 2.186", "H -1.947 1.175 -0.357", "H -2.479 1.053 1.239", "H -1.651 -3.753 0.399", "H 0.206 -3.142 -0.954", "H -2.009 -2.484 -1.581", "H 2.697 -0.098 -2.220", "H 1.303 -0.610 -1.768", "H 0.904 1.573 1.438", "H 0.210 2.890 1.912", "H 0.706 2.649 -0.401", "H 0.259 1.522 -1.352"], "intermediate 1": ["N -1.416 -0.029 -0.630", "Si 0.015 0.964 -0.289", "N 1.161 0.527 0.987", "Si 0.486 2.813 -1.685", "F 0.953 -0.148 -1.394", "O -2.040 -2.026 1.190", "O 1.376 -2.721 -0.616", "O 0.609 -2.027 2.030", "H -2.299 0.474 -0.546", "H -1.413 -0.542 -1.512", "H -0.800 1.869 0.680", "H 2.110 0.297 0.694", "H 1.199 1.171 1.776", "H -0.782 3.442 -2.177", "H 1.325 2.607 -2.908", "H 1.169 3.899 -0.912", "H -2.672 -1.624 1.804", "H -1.805 -1.290 0.544", "H 1.237 -1.813 -0.963", "H 1.151 -2.626 0.336", "H 0.794 -1.095 1.724", "H -0.358 -2.120 1.867"], "saddle 2": ["N -1.606 0.054 0.050", "Si -0.584 1.310 0.676", "N 0.970 1.483 -0.063", "Si 0.743 -0.813 2.579", "F -1.351 2.613 -0.002", "O 1.265 -2.130 -0.584", "O -1.592 -0.215 -2.749", "O 1.179 -0.016 -2.463", "H -1.413 -0.884 0.399", "H -2.603 0.247 0.173", "H -0.715 1.642 2.110", "H 1.754 1.047 0.420", "H 1.214 2.444 -0.316", "H -0.446 -0.986 3.517", "H 1.547 0.159 3.435", "H 1.492 -2.088 2.960", "H -1.615 -0.136 -1.754", "H 1.044 -1.631 0.236", "H 0.239 -0.118 -2.733", "H -1.902 -1.114 -2.935", "H 1.118 0.576 -1.669", "H 1.261 -1.443 -1.288"], "intermediate 2": ["N 2.081 -0.777 1.058", "Si 2.167 -0.079 -0.496", "N 0.759 -0.462 -1.378", "Si -2.550 -1.721 -0.159", "F 3.421 -0.596 -1.406", "O -0.696 2.083 -1.685", "O -0.780 2.632 1.063", "O -0.587 0.065 1.965", "H 1.927 -1.783 1.151", "H 2.728 -0.453 1.778", "H 2.438 1.359 -0.325", "H -0.040 -0.891 -0.901", "H 0.831 -0.793 -2.340", "H -3.088 -3.088 0.266", "H -3.909 -1.068 -0.414", "H -2.268 -2.094 -1.616", "H -0.201 1.234 -1.667", "H -0.745 2.334 -0.735", "H -0.698 1.708 1.422", "H 0.034 3.079 1.340", "H 0.331 -0.212 1.739", "H -1.155 -0.475 1.340"], "saddle 3": ["N -2.242 -0.631 1.405", "Si -0.877 -1.660 1.251", "N 0.491 -0.841 1.790", "Si 1.994 -0.811 -2.296", "F -0.893 -2.036 -0.342", "O 0.482 1.704 -1.318", "O 1.028 2.109 1.246", "O -2.132 1.534 -0.578", "H -3.139 -0.979 1.063", "H -2.380 -0.169 2.304", "H -0.927 -2.988 1.896", "H 0.675 0.150 1.601", "H 1.333 -1.346 2.061", "H 1.186 -1.828 -3.071", "H 2.607 -1.677 -1.218", "H 3.176 -0.612 -3.221", "H 1.119 0.669 -1.745", "H 0.729 2.415 -1.931", "H 0.835 2.013 0.265", "H 0.248 2.552 1.610", "H -2.125 0.828 0.106", "H -1.188 1.603 -0.880"], "the products' complex": ["N -1.640 0.364 1.519", "Si -0.874 1.478 0.423", "N 0.876 1.200 1.639", "Si 0.402 -2.729 -0.066", "F -2.392 1.839 -0.347", "O -1.208 -0.211 -2.828", "O 2.482 0.667 -1.204", "O -0.044 1.028 -0.886", "H -2.560 0.009 1.268", "H 2.598 -0.292 -1.266", "H -0.733 2.891 0.884", "H 1.633 1.787 1.282", "H 0.726 1.465 2.616", "H 0.699 -4.177 0.088", "H -1.050 -2.551 -0.297", "H 0.808 -2.019 1.170", "H -0.781 0.306 -2.055", "H -1.107 -0.347 2.012", "H 1.226 0.238 1.635", "H 1.479 0.799 -1.046", "H 1.167 -2.198 -1.219", "H -1.709 0.451 -3.324"], "saddle 4": ["N -0.305 -1.526 0.492", "Si 0.751 -0.143 0.812", "N 1.659 0.630 -0.459", "Si 0.805 0.728 3.018", "F -2.212 -0.618 -3.080", "O -0.264 -2.303 -2.227", "O -1.440 1.299 -1.962", "O -0.763 0.953 0.354", "H -0.016 -2.401 0.926", "H -1.307 -1.397 0.624", "H 1.950 -1.078 1.167", "H 2.658 0.467 -0.542", "H 1.379 1.509 -0.886", "H -0.086 1.879 3.380", "H 2.188 1.177 3.379", "H 0.482 -0.342 4.016", "H -0.659 1.621 -2.439", "H -0.232 -2.022 -1.272", "H -1.113 1.112 -0.893", "H -1.820 0.346 -2.513", "H -0.680 1.851 0.708", "H -0.976 -1.741 -2.604"], "saddle 5": ["N -0.170 -1.233 0.627", "Si 0.399 0.424 1.111", "N 0.477 1.711 -0.048", "Si 2.770 -0.229 0.589", "F -2.081 -0.022 -2.663", "O -3.241 0.872 -0.343", "O -0.330 -1.396 -1.914", "O -1.271 0.946 1.530", "H 0.474 -1.989 0.870", "H -1.090 -1.487 0.995", "H 0.834 0.541 2.551", "H 1.202 1.791 -0.752", "H -0.312 2.327 -0.230", "H 3.203 -1.502 1.276", "H 3.779 0.767 1.105", "H 3.243 -0.455 -0.828", "H 0.512 -1.066 -2.266", "H -2.821 0.565 -1.174", "H -0.259 -1.313 -0.802", "H -1.222 -0.676 -2.315", "H -1.585 0.543 2.352", "H -2.510 0.883 0.327"], "saddle 6": ["N 0.498 -1.325 -1.444", "Si 0.336 0.259 -0.350", "N 0.307 1.920 0.804", "Si -1.920 -0.197 0.182", "F -0.244 1.175 3.335", "O 1.841 -0.463 -3.372", "O -0.003 -1.342 3.507", "O 0.713 1.278 -1.631", "H 1.207 -1.016 -2.440", "H 0.901 -2.111 -0.927", "H 1.411 -0.233 0.556", "H 0.087 1.677 1.804", "H 1.222 2.379 0.792", "H -2.655 0.914 0.850", "H -2.017 -1.389 1.077", "H -2.674 -0.546 -1.058", "H 1.381 -0.683 -4.195", "H -0.380 -1.668 -1.844", "H -0.371 2.623 0.493", "H -0.611 -1.712 2.851", "H -0.113 -0.339 3.425", "H 1.084 0.799 -2.417"], "saddle 7": ["N -0.656 -1.292 -1.717", "Si -0.080 -0.729 0.166", "N 0.720 -0.594 2.072", "Si 1.835 0.325 -0.707", "F 1.656 -2.281 -0.271", "O -2.074 1.730 -1.649", "O -0.657 2.466 1.808", "O -1.255 0.385 0.399", "H -1.605 -1.676 -1.708", "H -0.641 -0.549 -2.421", "H -0.601 -2.054 0.611", "H 0.008 -0.841 2.766", "H 1.490 -1.260 2.173", "H 2.218 -0.113 -2.083", "H 1.673 1.818 -0.856", "H 3.058 0.201 0.143", "H -2.625 1.127 -2.168", "H -0.022 -2.034 -2.027", "H 1.074 0.332 2.327", "H -0.890 1.628 1.268", "H -0.872 2.240 2.724", "H -1.755 1.174 -0.850"], "saddle 8": ["N 0.042 -0.577 -2.196", "Si -0.921 0.062 -0.561", "N -2.028 0.518 1.042", "Si 0.532 -2.013 1.027", "F -1.783 1.192 -1.493", "O 2.260 1.535 -1.638", "O 0.921 1.384 2.431", "O 0.344 0.933 -0.041", "H -0.586 -0.695 -2.997", "H 0.798 0.058 -2.474", "H -1.863 -1.068 -0.783", "H -1.814 -0.127 1.809", "H -1.847 1.464 1.391", "H 0.429 -3.498 1.404", "H 1.967 -2.061 0.501", "H 0.875 -1.507 2.432", "H 2.070 2.425 -1.968", "H 0.472 -1.489 -2.014", "H 0.677 1.205 1.454", "H 0.993 0.492 2.805", "H 1.494 1.323 -0.987", "H -3.033 0.442 0.856"], "saddle 9": ["N -1.571 0.429 0.184", "Si -0.678 -0.713 -1.141", "N 0.370 -1.701 -2.495", "Si 0.793 2.876 1.558", "F -2.070 -0.918 -2.012", "O 0.664 -1.889 1.992", "O -0.639 -2.013 -0.142", "O 1.494 -0.221 0.149", "H -2.123 -0.082 0.880", "H -2.200 1.101 -0.268", "H -0.095 0.521 -1.707", "H 1.359 -1.718 -2.223", "H 0.327 -1.267 -3.423", "H -0.477 3.583 2.035", "H 1.607 3.111 2.831", "H 1.356 4.060 0.770", "H -0.869 0.997 0.698", "H 1.296 -0.819 0.941", "H -0.156 -1.966 0.796", "H 0.192 -1.385 2.672", "H 1.342 0.692 0.503", "H 0.077 -2.678 -2.598"]}, "run_times": ["search by a learned potential (OrbMol-v2) plus a model of solvation, 4 runs (10 to 22 atoms): 97 to 1,224 s each on 16 vCPUs (AMD EPYC, Intel Xeon).", "convergence of saddles, with the descents to their ends, by B3LYP-D4 in C-PCM water, in PySCF, 18 runs (22 atoms): 241 to 567 s each on 8 vCPUs (AMD EPYC, Intel Xeon).", "relaxation of the lowest candidates by B3LYP-D4 in C-PCM water, in PySCF, 4 runs (22 atoms): 222 to 706 s each on 8 vCPUs (AMD EPYC, Intel Xeon).", "vibrations by B3LYP-D4 in C-PCM water, in PySCF, 13 runs (22 atoms): 260 to 663 s each on 16 vCPUs (AMD EPYC, Intel Xeon).", "def2-TZVPD single points in PySCF, in four functionals in SMD water, and in ωB97M-V also in C-PCM and a vacuum, 19 runs (2 to 22 atoms): 11 to 467 s each on 4 vCPUs (AMD EPYC, Intel Xeon).", "relaxation of the lowest candidates by B3LYP-D4 in C-PCM water, in PySCF, 5 runs (2 to 12 atoms): 12 to 149 s each on 4 vCPUs (AMD EPYC, Intel Xeon).", "vibrations by B3LYP-D4 in C-PCM water, in PySCF, 5 runs (2 to 12 atoms): 7 to 215 s each on 4 vCPUs (AMD EPYC, Intel Xeon).", "search by a learned potential (OrbMol-v2) plus a model of solvation, 3 runs (2 to 9 atoms): 11 to 38 s each on 4 vCPUs (AMD EPYC)."]}